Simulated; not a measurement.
{"formula": "CuAs2", "space_group": "P2_1/c", "property": "elastic stiffness", "method": {"name": "r²SCAN, from the stresses under strains of about 1% with the atoms relaxed, at 0 K", "program": "dft", "known_error": "In our tests of r²SCAN on semiconductors and insulators without moments, the bulk modulus was typically 6% from the measured one (167 crystals), and the shear modulus 4%, mostly too high (57)."}, "notes": ["The constants are the independent ones, in Voigt's notation, with x along a and y in the plane of a and b.", "The first three moduli are a polycrystal's, as Hill's means of Reuss's and Voigt's bounds, and they give the sound speeds and the Debye temperature. The hydrostatic bulk modulus is a single crystal's, in the limit of zero pressure. The minimum conductivity is Cahill's estimate of what vibrations alone would carry in the same solid fully disordered, at high temperature, and isn't the crystal's.", "An elastically stable crystal can still have unstable vibrations."], "values": {"bulk_modulus_GPa": 76.1, "shear_modulus_GPa": 40.9, "young_modulus_GPa": 104, "poisson_ratio": 0.27, "elastically_stable": true, "elastic_constants_GPa": {"C11": 123, "C12": 54.6, "C13": 56.5, "C22": 122, "C23": 55.6, "C33": 109, "C44": 55.4, "C55": 53.8, "C66": 42.5, "C15": 4.4, "C25": -5.4, "C35": -11.7, "C46": -7.8}, "density_g_per_cm3": 6.08, "hydrostatic_bulk_modulus_GPa": 75.8, "bulk_modulus_bounds_GPa": [75.8, 76.4], "shear_modulus_bounds_GPa": [39.0, 42.9], "universal_anisotropy_index": 0.5, "bulk_over_shear_modulus": 1.86, "young_moduli_along_x_y_z_GPa": [85.0, 86.7, 70.9], "linear_compressibilities_along_x_y_z_per_TPa": [3.84, 4.15, 5.21], "longitudinal_sound_speed_km_per_s": 4.64, "transverse_sound_speed_km_per_s": 2.59, "mean_sound_speed_km_per_s": 2.89, "debye_temperature_K": 320, "minimum_lattice_thermal_conductivity_W_per_m_K": 0.76}, "measured": ["Measured: density 5.97 g/cm³ (paxite, calculated from X-ray cell)."], "structure": {"cell": {"a": 6.069, "b": 5.156, "c": 8.036, "beta": 112.06}, "sites": [["Cu", "4e", 0.1483, 0.0146, 0.431], ["As", "4e", 0.2237, 0.7162, 0.6983], ["As", "4e", 0.4013, 0.1325, 0.077]], "relaxed_in": "r²SCAN", "starting_structure": "a calculated one from the Alexandria database"}, "ground_state": {"method": "r²SCAN", "program": "dft", "energy_above_hull_meV_per_atom": 4, "magnetic_order": "none"}, "notes_on_the_results": {"notes": ["The remaining notes are on the crystal's structure and ground state.", "At its size, the gap in r²SCAN is typically 20 to 40% too narrow, by our tests, and can be under half the real one."]}, "run_times": {"this_property": ["r²SCAN relaxation in a fixed cell for the elastic constants, 9 runs (12 atoms, 216 k-points): from 19 s (4 steps) to 48 s (5 steps) on 16 vCPUs (AMD EPYC), summing to 4.8 min."]}}